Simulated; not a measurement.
{"formula": "HfZrCu2Ga2", "space_group": "P-6m2", "property": "plasma frequency and Fermi velocity", "method": {"name": "r²SCAN", "program": "The DFT code and BoltzTraP2 26.3.1", "known_error": "In our tests on 28 metals, its plasma frequencies missed the measured ones by 13% in the median and were mostly too high, most of all in the magnets Fe and FeSn, at 1.7 and 2.6 times the measured."}, "notes": ["BoltzTraP2 interpolated the bands from 416 irreducible k-points. The sums over the Fermi surface are at 300 K, without spin–orbit coupling. The plasma frequency is Drude's, unscreened. All electrons are taken to have one mean free path λ, which isn't calculated. Correlations that make electrons heavier are left out."], "values": {"plasma_frequency_eV": 2.72, "rms_fermi_velocity_1e5_m_per_s": 4.55, "resistivity_times_mean_free_path_1e-16_ohm_m2": 32.6, "lowest_plasma_frequency_eV": 1.92, "highest_plasma_frequency_eV": 3.05, "resistivity_times_mean_free_path_along_best_axis_1e-16_ohm_m2": 27.0, "resistivity_times_mean_free_path_along_worst_axis_1e-16_ohm_m2": 56.2}, "structure": {"cell": {"a": 4.144, "c": 6.572}, "sites": [["Hf", "1a", 0, 0, 0], ["Zr", "1b", 0, 0, 0.5], ["Cu", "2h", "1/3", "2/3", 0.202], ["Ga", "2i", "2/3", "1/3", 0.2689]], "relaxed_in": "r²SCAN", "starting_structure": "a calculated one, made by putting other elements into a structure from the Materials Project or the Crystallography Open Database and relaxing it with the learned potential PET-OMat"}, "ground_state": {"method": "r²SCAN", "program": "dft", "energy_above_hull_meV_per_atom": 0, "magnetic_order": "none"}, "notes_on_the_results": {"notes": ["The plasma frequency is 3.05 eV in the ab plane and 1.92 along c, with a root mean square of 2.72. On their own k-mesh, these sums have 0.22 states per eV and atom at the Fermi level.", "The resistivity times λ is 27.0 × 10⁻¹⁶ Ω m² in the ab plane and 56.2 along c, with a harmonic mean of 32.6."]}, "run_times": {"this_property": ["r²SCAN single point with band energies, 4 runs (6 atoms, 600 k-points): from 20 s (bands at 64 k-points) to 37 s (bands at 320 k-points) on 4 vCPUs (AMD EPYC), summing to 2.0 min.", "r²SCAN single point with band energies (6 atoms, 600 k-points, bands at 416 k-points): 8 s on 16 vCPUs (AMD EPYC).", "BoltzTraP2, band interpolation and Boltzmann transport, 3 runs (6 atoms): from 4 s (3 bands, 64 irreducible k-points) to 5 s (5 bands, 416 irreducible k-points) on 4 vCPUs (AMD EPYC), summing to 14 s.", "Together these used 11 vCPU-minutes."]}}